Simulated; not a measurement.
{"formula": "Rb3(B12H12)Cl", "space_group": "R-3m", "property": "relaxed structure and formation energy", "method": {"name": "r²SCAN", "program": "dft", "known_error": "On compounds other than oxides and halides in our tests, it missed measured formation enthalpies by 0.06 eV per atom and volumes by 1.6% on average. Its competing phases and elements may have used one too. Put on one zero, their energies agreed within 0.13 meV per atom in nine of ten, but about one magnetic run in fifty ended in another state."}, "notes": ["A learned potential took the relaxation's first steps, and DFT finished it. No distortion of lower symmetry was looked for, except any that an order of spins or orbitals brings, so the crystal may be unstable against one.", "The hull is built from a list of measured and predicted phases of these elements, in the same method. Most of those were relaxed by a learned potential and then loosely by DFT, which in a few left the potential's cell as it was.", "The formation energy leaves out zero-point energy, which matters with so much hydrogen.", "A label such as B1 counts that element's sites, in the structure's order.", "The formation energy is relative to bcc Rb, α-rhombohedral B, H₂ molecules and Cl₂ molecules.", "Our list of phases has no other structure of this formula, so none was compared.", "The gap in r²SCAN is typically 20 to 30% too narrow, by our tests."], "values": {"formation_energy_eV_per_atom": -0.546, "energy_above_hull_meV_per_atom": 0, "cohesive_energy_eV_per_atom": 4.33, "band_gap_eV": 5.65, "gap_is_direct": false, "least_direct_gap_eV": 5.71, "density_g_per_cm3": 2.17, "volume_Å3_per_atom": 11.84, "magnetic_order": "none", "dimensions_of_bonding": 3, "is_polar": false, "nearest_neighbours_Å": {"B–H": 1.19, "Rb–H": 2.94, "H–Cl": 3.26}, "neighbours": {"Rb": "10 H (4 at 2.94, 4 at 3.00 and 2 at 3.21 Å) and 2 Cl at 3.47 Å (Cl–Rb–Cl 180°)", "B1": "1 H at 1.19 Å and 5 B (4 at 1.77 and 1 at 1.78 Å)", "B2": "1 H at 1.20 Å and 5 B (2 at 1.77 and 3 at 1.78 Å)", "H1": "1 B at 1.19 Å and 2 Rb at 2.94 Å", "H2": "1 B at 1.20 Å and 3 Rb (2 at 3.00 and 1 at 3.21 Å)", "Cl": "6 H at 3.26 Å and 6 Rb at 3.47 Å"}, "shortest_distances_of_other_pairs_Å": {"Rb–B": 3.53}, "lowest_mixture_of_other_formulas": [{"formula": "Rb2B12H12", "space_group": "Fm-3", "share_of_atoms": 0.929, "formation_energy_eV_per_atom": -0.417, "structure_is_from": "the Materials Project"}, {"formula": "RbCl", "space_group": "Fm-3m", "share_of_atoms": 0.071, "formation_energy_eV_per_atom": -2.225, "structure_is_from": "the Materials Project"}], "energy_above_that_mixture_meV_per_atom": 0}, "structure": {"cell": {"a": 10.07, "c": 11.329}, "sites": [["Rb", "9d", 0.5, 0, 0.5], ["B", "18h", 0.0586, 0.9414, 0.3817], ["B", "18h", 0.095, 0.905, 0.5282], ["H", "18h", 0.1, 0.9, 0.2979], ["H", "18h", 0.1623, 0.8377, 0.5498], ["Cl", "3a", 0, 0, 0]], "relaxed_in": "r²SCAN", "before_relaxation": {"source": "a calculated one from the Materials Project", "space_group": "R-3m", "cell": {"a": 10.226, "c": 11.602}, "sites": [["Rb", "9d", 0.5, 0, 0.5], ["B", "18h", 0.0579, 0.9421, 0.3842], ["B", "18h", 0.0938, 0.9062, 0.5275], ["H", "18h", 0.0988, 0.9012, 0.3018], ["H", "18h", 0.1604, 0.8396, 0.5486], ["Cl", "3a", 0, 0, 0]]}}, "notes_on_the_results": {"notes": ["The relaxed crystal is itself among the listed phases, one from the Materials Project, and the Materials Project or the COD lists a sample in its space group.", "No moments survive from a start with parallel spins.", "The band gap is indirect, from the zone-boundary point k = (0.5, 0, 0.5) to Γ. The least direct gap lies at Γ. Here k is in the reciprocal axes of the conventional cell."]}, "run_times": {"relaxation_and_ground_state": ["The learned potential PET-MAD, first guess at the structure, which DFT may not use (28 atoms): 13 s on 4 vCPUs (AMD EPYC).", "r²SCAN single point, 2 runs (28 atoms): 11 s (32 k-points, spin-polarised) and 12 s (128 k-points) on 4 vCPUs (AMD EPYC).", "r²SCAN relaxation (28 atoms, 32 k-points, 5 steps): 6 s on 16 vCPUs (AMD EPYC).", "r²SCAN single point with band energies (28 atoms, 32 k-points, bands at 28 k-points): 8 s on 16 vCPUs (AMD EPYC).", "r²SCAN single point with band energies (28 atoms, 32 k-points, bands at 16 k-points): 13 s on 4 vCPUs (AMD EPYC).", "Together these used 7.0 vCPU-minutes."]}}